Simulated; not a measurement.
{"formula": "Y3Mg3PtCuGa", "space_group": "P-6", "property": "optical response and colour of a metal", "method": {"name": "r²SCAN", "program": "dft", "known_error": "In our tests on 21 metals, its reflectance near 633 nm missed the measured one by 4 percentage points in the median, but by 19 to 28 in copper, TiN and AuAl₂, and in an earlier test by 38 in VN."}, "notes": ["The spectrum is that of independent particles, without local fields or spin–orbit coupling. The free electrons' damping isn't calculated, but taken as 0.1 eV. The transitions between bands are smeared by 0.1 eV, and their lifetimes, which would smooth peaks and dips, are left out.", "A reflectance is a flat surface's at normal incidence, and the colour is that of its mirror reflection in daylight. They and ε are means over polarisations. The film is free-standing and has that mean ε, and the sunlight is AM1.5G. The sphere is far smaller than the wavelength, and a value for a range is a mean over photon energy. The dip is the lowest clear local minimum from 390 to 750 nm, and its place is only rough.", "The lowest plasmon is taken as the first energy at which ε₁ rises through zero with an ε₂ under 2, or under 5 if that zero is sharp. The strongest peak of energy loss can lie far higher. Over 8 eV ε₁ often grazes zero, so the plasmon can be many eV wide, and another zero could have counted. Its energy hasn't been tested against measurement."], "values": {"unscreened_plasma_energy_of_free_electrons_eV": 3.64, "least_unscreened_plasma_energy_over_polarisations_eV": 2.74, "polarisation_of_plasmon_and_onset": "along c", "lowest_plasmon_eV": 12.61, "interband_onset_eV": null, "reflectance_percent": {"450 nm": 57, "550 nm": 64, "633 nm": 58, "650 nm": 59}, "permittivity_at_633_nm": {"ε1": -4.3, "ε2": 20}, "dip_in_reflectance": {"wavelength_nm": 630, "reflectance_percent": 58}, "interband_ε2": {"0.5 eV": 54, "0.75 eV": 52, "1 eV": 29, "1.25 eV": 25, "1.5 eV": 23, "2 eV": 21, "3 eV": 7.8, "5 eV": 6.7}, "plasmonic_quality_−ε1/ε2_at_633_nm": 0.21, "colour_CIELAB": {"L*": 83, "a*": -6, "b*": 4, "C*": 7}, "sunlight_absorbed_by_an_opaque_piece_percent": 37, "daylight_through_a_10_nm_film_percent": 23, "width_of_hyperbolic_range_eV": 0.0, "absorption_of_a_small_sphere_in_water_um2_per_um3": {"400 to 700 nm": 22, "700 to 1350 nm": 5.5}, "mean_interband_ε2_from_800_to_2500_nm": 35}, "structure": {"cell": {"a": 7.561, "c": 3.957}, "sites": [["Y", "3j", 0.319, 0.0729, 0], ["Mg", "3k", 0.0898, 0.6634, 0.5], ["Pt", "1b", 0, 0, 0.5], ["Cu", "1c", "1/3", "2/3", 0], ["Ga", "1f", "2/3", "1/3", 0.5]], "relaxed_in": "r²SCAN", "starting_structure": "a calculated one from the Open Quantum Materials Database"}, "ground_state": {"method": "r²SCAN", "program": "dft", "energy_above_hull_meV_per_atom": 15, "magnetic_order": "none"}, "notes_on_the_results": {"notes": ["The free electrons' plasma energy is 3.64 eV (2.7 across c and 5.0 along c). The plasmon is given for light polarised along c, where the crystal conducts best. That polarisation's ε₁ first rises through zero at 4.67 eV, but with an ε₂ of 5.5 that is too damped to count as a plasmon. The lowest zero that is sharp, or has little loss, is the plasmon at 12.61 eV.", "Up to 8 eV, the mean ε₂ of the transitions between bands has a local peak of 7.0 at 5.1 eV. For light polarised along c, the ε₂ of the transitions between bands is already over 1 at 0.3 eV, the lowest energy that is looked at, so no onset is given. A clear window, in which it stays under 1 just above the plasmon, is looked for only where the plasmon lies under 5 eV.", "At 633 nm, depending on the polarisation, it reflects 60% across c and 55% along c, a contrast of 5 points.", "Between 0.5 and 5 eV, a small sphere of it in water absorbs with its most prominent peak at 3.88 eV, where its cross-section for each volume is 71 μm² per μm³ and ε is −1.4 + 4.9i for the polarisation that absorbs most. The sphere's plasmon needs ε₁ near −3.5 and a small ε₂.", "From 4.68 eV to 5.07 eV, ε₁ is negative for one polarisation and positive for another, and that is the widest of several such stretches. But to count as hyperbolic it has to be larger in size than ε₂ in both, and no such range is 0.05 eV wide. Within that stretch it comes nearest at 4.92 eV, where ε is −1.1 + 6.5i across c and 0.58 + 6.4i along c."]}, "run_times": {"this_property": ["r²SCAN single point with independent-particle optics (9 atoms, 396 k-points, 135 bands, k·p interpolation between the k-points): 61 s on 4 vCPUs (AMD EPYC)."]}}